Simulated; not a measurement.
{"formula": "Li2TiCl6", "space_group": "R-3", "property": "electric field gradients and quadrupole couplings", "method": {"name": "r²SCAN+rVV10", "program": "dft", "known_error": "In our tests on 74 crystals, 83 quadrupole couplings of various elements lay typically 10% from the measured ones, and within 25% four times in five, though small ones can be far off."}, "notes": ["The gradients are for atoms at rest. Vzz is the tensor's principal value of largest size. A coupling is the size of eQVzz/h, for the isotope's tabulated quadrupole moment Q (Stone, IAEA, INDC(NDS)-0833, 2021).", "The remaining notes are on the crystal's structure and ground state.", "The gap of a halide in r²SCAN+rVV10 is typically 25 to 35% too narrow, by our tests."], "structure": {"cell": {"a": 6.157, "c": 17.191}, "sites": [["Li", "6c", 0, 0, 0.3324], ["Ti", "3a", 0, 0, 0], ["Cl", "18f", 0.0023, 0.3131, 0.0788]], "relaxed_in": "r²SCAN+rVV10", "starting_structure": "a calculated one, made by putting other elements into a structure from the Materials Project or the Crystallography Open Database and relaxing it with the learned potential PET-OMat"}, "values": {"sites": {"Li": {"Vzz_1e21_V_per_m2": -0.007, "asymmetry": 0.0, "isotope": "7Li", "quadrupole_coupling_size_MHz": 0.0065, "highest_NQR_line_MHz": 0.0032}, "Ti": {"Vzz_1e21_V_per_m2": 0.055, "asymmetry": 0.0, "isotope": "49Ti", "quadrupole_coupling_size_MHz": 0.33, "highest_NQR_line_MHz": 0.071}, "Cl": {"Vzz_1e21_V_per_m2": 7.21, "asymmetry": 0.04, "Vzz_axis": "towards a neighbouring Ti", "isotope": "35Cl", "quadrupole_coupling_size_MHz": 14.2, "highest_NQR_line_MHz": 7.12}}}, "ground_state": {"method": "r²SCAN+rVV10", "program": "dft", "energy_above_hull_meV_per_atom": 0, "magnetic_order": "none"}, "notes_on_the_results": {"notes": ["Among the atoms of Cl, Vzz lies along 3 different directions.", "By Löwdin's projections, Cl's p orbital along the axis of Vzz holds 1.73 electrons, and the two across it 1.87 each on average. These counts move charge from anions to cations, so they compare only between sites with like neighbours, and to about 0.03 electron. In our tests an imbalance of under 0.2 electron followed the gradient poorly."]}, "run_times": {"this_property": ["r²SCAN+rVV10 single point with electric field gradients (9 atoms, 6×6×6 k-mesh): 23 s on 4 vCPUs (Intel Xeon).", "r²SCAN+rVV10 single point (9 atoms, 6×6×6 k-mesh): 34 s on 4 vCPUs (Intel Xeon).", "Together these used 3.8 vCPU-minutes."]}}